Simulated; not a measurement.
{"formula": "KCuVCl5", "space_group": "C2/c", "property": "magnetic ground state among collinear orders", "method": {"name": "r²SCAN+U (U = 1 eV on V)", "program": "dft", "known_error": "On oxides and halides with a U in our tests, it told rightly whether a magnet has a net moment or is an antiferromagnet in 158 of 184, missed measured ordered moments by 0.3 μB on average, and gave an order to 10 of 11 that really have none. Its competing phases and elements may have used any of our builds. Put on one zero, their energies agreed within 0.13 meV per atom in nine of ten, but about one magnetic run in fifty ended in another state."}, "notes": ["The moments are spins alone, and a site's is that within a sphere whose radius is about 0.4 of its atom's shortest bond.", "r²SCAN binds monovalent Cu in halides too weakly against divalent Cu and the metal, by 0.3 to 0.5 eV for each Cu atom in our tests against measurement. So it makes the real CuCl, CuBr and CuI unstable, and halides with less Cu too stable.", "In our tests on five chlorides and bromides, the gap in r²SCAN with a U was up to 1.5 eV too narrow."], "caution": "Some of these results are doubtful; see the notes after them.", "structure": {"cell": {"a": 8.152, "b": 11.164, "c": 9.15, "beta": 111.08}, "sites": [["K", "4e", 0, 0.3473, 0.25], ["Cu", "4e", 0, 0.6853, 0.25], ["V", "4a", 0, 0, 0], ["Cl", "4e", 0, 0.0734, 0.25], ["Cl", "8f", 0.1028, 0.1952, 0.5985], ["Cl", "8f", 0.2004, 0.4317, 0.94]], "relaxed_in": "r²SCAN+U (U = 1 eV on V)", "starting_structure": "a calculated one from the Alexandria database"}, "values": {"magnetic_order": "ferromagnetic", "kind_of_order_is_decided_in_this_method": true, "net_moment_μB_per_formula_unit": 2.0, "magnetisation_T": 0.12, "site_moments_μB": {"Cu": -0.13, "V": 1.9}, "list_of_orders": [{"order": "parallel spins", "energy_meV_per_magnetic_atom": 0}, {"order": "spins opposed in half of the V–V pairs at 4.58 Å and none at 6.91 Å", "energy_meV_per_magnetic_atom": 2.7}, {"order": "spins opposed in all of the V–V pairs at 4.58 Å and all at 6.91 Å", "energy_meV_per_magnetic_atom": 3.8}, {"order": "spins opposed in half of the V–V pairs at 4.58 Å and half at 6.91 Å", "energy_meV_per_magnetic_atom": 3.8}]}, "ground_state": {"method": "r²SCAN+U", "program": "dft", "energy_above_hull_meV_per_atom": 16}, "notes_on_the_results": {"notes": ["By their coarse meshes of k-points, the list's energies can be several meV off.", "The pairs that Cl bridges at over 140° are V–Cl–V at 4.58 Å (141°).", "This is the lowest state found from ten collinear starts. The list's distances and energies, per V, are from rougher runs with fewer k-points, on the structure relaxed from parallel spins. With the full k-points, and relaxed only where that promised a gain, the best other state of short period (spins opposed in all of the pairs at 4.58 Å and all at 6.91 Å) lies 3.8 meV per V higher. An order that turns over less often, as with two layers up and two down, or unevenly, as with one spin in four, lies closer to parallel spins, at +2.7 meV per V with the full k-points, but isn't counted as the best other state. The list leaves out further states, from +4.2 up.", "The electrons with a U may settle in several states, and this is the lowest that a search found in this cell."]}}